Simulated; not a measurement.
{"formula": "Ca8Cu2In", "space_group": "C2/m", "property": "orbital make-up of the electronic states", "method": {"name": "r²SCAN, with Löwdin's projections of the states", "program": "our DFT code", "known_error": "In our tests on 61 crystals, our DFT code and VASP agreed within 0.05 eV on a centre and 1 point on a share nine times in ten, but another choice of orbitals often changes a share by 10 to 60% of itself, and typically moves a centre by 0.1 eV, or by 0.3 for an early metal's d and 0.7 for a metal's p."}, "notes": ["Our DFT code projects the states on free atoms' orbitals, made orthogonal by Löwdin's method, and our own script averages over energy, so counts and shares are approximate.", "A shell's centre is the mean energy of the middle 80% of its filled states, over all its element's atoms, and its marks are the means around their 10% and 90% points. Its count includes its share of the bonds, so a formally empty shell has one too.", "Energies are from the Fermi level, and states are counted down to −12 eV, or −17 for In 5s and In 5p. A shell may have gaps between its marks, so its centre is a mean and needn't be a level. Weight in a distant band can pull a mark far out, and the centre too.", "Densities of states are of both spins, and are converged to about 5%, except beside narrow peaks and in dips. Those at the Fermi level are averaged over about 0.1 eV, so beside a steep edge they take in its tail.", "The rest of the states lies in shells that aren't named, such as most elements' outer s, or in no orbital, as between the atoms. Most metals' empty p shells aren't projected on, so their neighbours' counts and shares take in part of that weight.", "The empty d shell of Ca is projected on for the shares, and not for the counts.", "The d shell of Ca is wide enough to take in part of the neighbours' states, so its weight at the Fermi level can be too high.", "These states are calculated without spin–orbit coupling, which would split In 5p."], "values": {"filled_shells": {"Cu 3d": {"electrons_per_atom": 9.9, "centre_eV": -2.96, "lower_mark_eV": -3.0, "upper_mark_eV": -2.9}, "In 5s": {"electrons_per_atom": 1.7, "centre_eV": -5.1, "lower_mark_eV": -5.7, "upper_mark_eV": -2.4}, "In 5p": {"electrons_per_atom": 3.8, "centre_eV": -1.16, "lower_mark_eV": -2.3, "upper_mark_eV": -0.3}}, "states_at_the_fermi_level_per_eV_per_atom": 0.6, "mean_states_per_eV_per_atom_in_ranges_from_the_fermi_level": {"−1.5 to 0 eV": 0.59, "−0.3 to 0 eV": 0.64, "0 to 0.3 eV": 0.65, "0 to 1.5 eV": 1.02}, "shares_at_the_fermi_level_percent": {"Ca 3d": 59, "In 5p": 10, "Cu 3d": 1, "the rest": 29}, "states_at_the_fermi_level_per_eV_per_atom_of_its_element": {"Ca 3d": 0.49, "Cu 3d": 0.033, "In 5s": 0.016, "In 5p": 0.67}}, "structure": {"cell": {"a": 9.323, "b": 13.698, "c": 5.672, "beta": 104.23}, "sites": [["Ca", "4g", 0, 0.2428, 0], ["Ca", "4i", 0.3748, 0, 0.1918], ["Ca", "8j", 0.1939, 0.1301, 0.5843], ["Cu", "4h", 0, 0.3169, 0.5], ["In", "2a", 0, 0, 0]], "relaxed_in": "r²SCAN", "starting_structure": "a calculated one from the Alexandria database"}, "ground_state": {"method": "r²SCAN", "program": "our DFT code", "energy_above_hull_meV_per_atom": 83, "magnetic_order": "none"}, "notes_on_the_results": {"notes": ["Within 1.5 eV of the Fermi level the density of states, per eV and atom and averaged over about 0.1 eV, is highest (1.28) at +1.00 eV. Within 1.5 eV of the Fermi level it is lowest (0.31) at the lower end of that range."]}, "run_times": {"this_property": ["Our DFT code, r²SCAN single point with density of states, 2 runs (11 atoms, 175 k-points, 972-point k-mesh for the density of states): 53 to 56 s each on 16 vCPUs (AMD EPYC).", "Of these, the runs added for the analysis of the shells (methods run: r²SCAN) used 15 vCPU-minutes.", "Of these, the runs added for the analysis of the Fermi level (methods run: r²SCAN) used 14 vCPU-minutes.", "A calculation may also rest on runs that weren't added for it."]}}